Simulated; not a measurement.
{"formula": "CsSn2Cl5", "space_group": "I4/mcm", "property": "relaxed structure and formation energy", "method": {"name": "r²SCAN+rVV10", "program": "dft", "known_error": "On compounds with a large volume per atom in our tests, it missed measured formation enthalpies by 0.06 eV per atom and volumes by 1.7% on average. Its competing phases and elements may have used any of our builds. Put on one zero, their energies agreed within 0.13 meV per atom in nine of ten, but about one magnetic run in fifty ended in another state."}, "notes": ["The values with spin–orbit coupling rest on a further run, with no atom moved. All the others leave it out.", "The hull is built from a list of measured and predicted phases of these elements, in the same method. Most of those were relaxed by a learned potential and then loosely by DFT, which in a few left the potential's cell as it was.", "A label such as Cl1 counts that element's sites, in the structure's order.", "The formation energy is relative to bcc Cs, grey Sn and Cl₂ molecules.", "The gap of a halide in r²SCAN+rVV10 is typically 25 to 35% too narrow, by our tests."], "caution": "Some of these results are doubtful; see the notes after them.", "values": {"formation_energy_eV_per_atom": -1.546, "energy_above_hull_meV_per_atom": 0, "cohesive_energy_eV_per_atom": 3.33, "band_gap_eV": 3.26, "gap_is_direct": false, "least_direct_gap_eV": 3.38, "density_g_per_cm3": 3.78, "volume_Å3_per_atom": 30.04, "magnetic_order": "none", "formation_energy_with_spin_orbit_eV_per_atom": -1.539, "band_gap_with_spin_orbit_eV": 3.21, "least_direct_gap_with_spin_orbit_eV": 3.32, "dimensions_of_bonding": 3, "is_polar": false, "nearest_neighbours_Å": {"Sn–Cl": 2.58, "Cs–Cl": 3.53}, "neighbours": {"Cs": "10 Cl (8 at 3.53 and 2 at 3.69 Å)", "Sn": "4 Cl (2 at 2.58 and 2 at 2.97 Å, the nearest two 92° apart) [SnCl₄, all to one side, with angles of 79, 92 and 148°; 4 more Cl at 3.34 Å]", "Cl1": "4 Sn at 2.97 Å and 2 Cs at 3.69 Å", "Cl2": "1 Sn at 2.58 Å and 2 Cs at 3.53 Å"}, "lowest_mixture_of_other_formulas": [{"formula": "CsSnCl3", "space_group": "P2_1/c", "share_of_atoms": 0.625, "formation_energy_eV_per_atom": -1.724, "structure_is_from": "the Materials Project"}, {"formula": "SnCl2", "space_group": "Pnma", "share_of_atoms": 0.375, "formation_energy_eV_per_atom": -1.218, "structure_is_from": "the Materials Project"}], "energy_above_that_mixture_meV_per_atom": -12}, "measured": ["Measured at an unlisted temperature: a = 8.153 Å and c = 14.882 Å (Abrahams et al., Journal of Solid State Chemistry 160, 382, 2001; COD 1525543). The relaxed volume is 2.8% smaller. In the measured cell, the relaxed fractional coordinates put every atom within 0.04 Å of its measured place.", "Measured: volume 30.91 Å³/atom (diffraction)."], "structure": {"cell": {"a": 8.067, "c": 14.77}, "sites": [["Cs", "4a", 0, 0, 0.25], ["Sn", "8h", 0.1788, 0.6788, 0], ["Cl", "4c", 0, 0, 0], ["Cl", "16l", 0.1643, 0.6643, 0.3738]], "relaxed_in": "r²SCAN+rVV10", "before_relaxation": {"source": "a measured one from the Crystallography Open Database", "space_group": "I4/mcm", "cell": {"a": 8.153, "c": 14.882}, "sites": [["Cs", "4a", 0, 0, 0.25], ["Sn", "8h", 0.1788, 0.6788, 0], ["Cl", "4c", 0, 0, 0], ["Cl", "16l", 0.1665, 0.6665, 0.3759]]}}, "notes_on_the_results": {"notes": ["A learned potential took the relaxation's first steps, and DFT finished it. Its relaxation looked for no distortion of lower symmetry, except any that an order of spins or orbitals brings. A separate calculation of its harmonic phonons, in the same method, gave an imaginary mode. That may mean that the crystal would distort at 0 K. These values are for the structure as given.", "Through its 4 Cl, Sn shares corners with 6 Sn (Sn–Cl–Sn 90 to 180°). That count leaves out Cs.", "Learned potentials relaxed some other structures of this formula and put them higher, and DFT didn't calculate them. The nearest is in space group P1, and is estimated to lie about 70 meV per atom higher.", "The relaxed crystal is itself among the listed phases, one from the Materials Project, and the Materials Project or the COD lists a sample in its space group.", "No moments survive from a start with parallel spins.", "The band gap is indirect, from a point near k = (0.3, 0.3, 1) to the zone-boundary point k = (0, 0, 1). The least direct gap lies at the zone-boundary point k = (0, 0, 1). Here k is in the reciprocal axes of the conventional cell."]}, "run_times": {"relaxation_and_ground_state": ["r²SCAN+rVV10 single point, 3 runs (16 atoms): from 9 s (16 k-points) to 16 s (16 k-points, spin-polarised) on 4 vCPUs (AMD EPYC), summing to 38 s.", "r²SCAN+rVV10 relaxation (16 atoms, 16 k-points, 6 steps): 18 s on 4 vCPUs (AMD EPYC).", "r²SCAN+rVV10 single point with band energies, 2 runs (16 atoms, 3×3×3 k-mesh): 9 s (bands at 39 k-points) and 9 s (bands at 26 k-points) on 16 vCPUs (AMD EPYC).", "r²SCAN+rVV10+SOC single point with band energies (16 atoms, 16 k-points, bands at 10 k-points): 14 s on 16 vCPUs (AMD EPYC).", "Together these used 12 vCPU-minutes."]}}